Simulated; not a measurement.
{"formula": "CeO2", "space_group": "Fm-3m", "property": "the elastic constants, and the bulk, shear and Young's moduli", "method": {"name": "small strains, starting from the crystal as relaxed in r²SCAN+D4", "program": "our DFT code", "run_in": "r²SCAN+D4", "as_run": ["Our DFT code strained the relaxed crystal, in r²SCAN+D4."], "in_general": "The cell is strained slightly along each independent direction, its atoms are relaxed, and the elastic constants are read from the stresses, in the ground state's own method and magnetic order. The moduli are Hill's means for a dense polycrystal at 0 K. They say how a perfect crystal gives at first, and nothing of when it yields or breaks. Our DFT code, VASP or ABINIT gives the forces and stresses, and our own scripts fit the constants to them. Outside our DFT code they also relax the atoms, and they correct VASP's stress for its cutoff."}, "notes": ["Our DFT code strained the relaxed crystal, in r²SCAN+D4."], "values": {"bulk_modulus_in_GPa": 194, "shear_modulus_in_GPa": 80, "Young's_modulus_in_GPa": 211}, "structure": {"cell": {"a": 5.426}, "sites": [["Ce", "4a", 0, 0, 0], ["O", "8c", 0.25, 0.25, 0.25]], "relaxed_in": "r²SCAN+D4", "starting_structure": "a measured one from the Crystallography Open Database"}, "notes_on_the_results": {"notes": ["Elastic constants in GPa (atoms relaxed under strains of about 1%): C₁₁ = 368, C₁₂ = 107, C₄₄ = 57.1.", "A polycrystal, by Hill's mean: bulk modulus 194 GPa, shear modulus 80.0 GPa, Young's modulus 211 GPa, Poisson's ratio 0.32.", "A scan of these strained cells with the program dftd4 found no sharp step in D4."]}, "run_times": {"this_calculation": ["Our DFT code, r²SCAN+D4 relaxation in a fixed cell for the elastic constants, 3 runs (3 atoms, 432 k-points): from 2 s (1 step) to 14 s (3 steps) on 4 vCPUs, summing to 25 s.", "dftd4, D4 dispersion coefficients under strain (3 atoms): 1 s on 4 vCPUs (AMD EPYC).", "Together these used 1.7 vCPU-minutes."]}}